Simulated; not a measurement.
{"formula": "K3AmSb2O6", "space_group": "P-3m1", "property": "effective masses", "method": {"name": "r²SCAN without spin–orbit coupling or phonons, as the bare bands' conductivity masses, averaged over each edge's carriers at 300 K", "program": "The DFT code and BoltzTraP2 26.3.1"}, "notes": ["A carrier's mass is the harmonic mean over directions.", "The distance to the next band is the least at one k-point, among the states within 0.1 eV of the edge.", "A density-of-states mass is that of one band with both spins which would hold as many carriers.", "The moments are held in their order, which a real crystal may have lost at 300 K. Another order, even of nearly the same energy, can halve or double a heavy mass.", "In reality an actinide's 5f bands are much changed by spin–orbit coupling and by correlation, which are left out, so the figures for any edge that is made of them are only a rough guide.", "The remaining notes are on the crystal's structure and ground state.", "Nearly all the compounds of Am from which the hull is built are copies of like elements' compounds, so a missing competing phase is likelier than usual.", "A partly filled 5f shell has several states in r²SCAN, and a calculation can end in one that is up to 0.1 eV per atom above the lowest, with another gap and another ranking of the magnetic orders. In our tests against measurement, r²SCAN bound trivalent americium too weakly, by about 0.8 eV for each Am atom, and tetravalent by 0.4. So it can make americium divalent where it really isn't.", "The ground state's moments on americium are the spins alone, without the orbital moments that spin–orbit coupling brings. In trivalent americium, the usual kind, the orbital moment cancels the spin, so americium may really have no moment.", "r²SCAN puts the filled 5f levels of americium too high and the empty ones too low, so the real gap may be much wider than r²SCAN's, as it was by 1.5 to 2 eV in our tests of three dioxides.", "The ground state's two gaps alone don't show whether spin–orbit coupling has inverted the bands.", "With spin–orbit coupling a gap in r²SCAN is usually too narrow, unless the bands are inverted, so it needn't be nearer the real one than the gap without.", "r²SCAN can choose the wrong magnetic order, or give one to a crystal that really has none."], "caution": "Some of these results are doubtful; see the notes after them.", "structure": {"cell": {"a": 6.162, "c": 7.125}, "sites": [["K", "1a", 0, 0, 0], ["K", "2d", "1/3", "2/3", 0.3573], ["Am", "1b", 0, 0, 0.5], ["Sb", "2d", "1/3", "2/3", 0.8288], ["O", "6i", 0.1754, 0.8246, 0.6953]], "relaxed_in": "r²SCAN", "starting_structure": "a guess, made by putting other elements into another crystal's structure, with its cell estimated from like compounds, by learned potentials and a fit to DFT's volumes"}, "values": {"electron_mass_mₑ": 2.0, "electron_masses_by_direction_mₑ": {"in the ab plane": 1.7, "along c": 2.7}, "electron_density_of_states_mass_mₑ": 1.8, "effective_density_of_conduction_states_at_300_K_per_cm3": 5.9e+19, "conduction_bottom_at": "H", "distance_to_the_next_conduction_band_of_its_spin_eV": 1.11, "distance_to_the_conduction_bottom_of_the_other_spin_eV": 1.0, "hole_mass_mₑ": 8.0, "hole_masses_by_direction_mₑ": {"in the ab plane": 6.0, "along c": 24}, "hole_density_of_states_mass_mₑ": 8.6, "effective_density_of_valence_states_at_300_K_per_cm3": 6.3e+20, "valence_top_at": "A", "distance_to_the_next_valence_band_of_its_spin_eV": 0.0, "distance_to_the_valence_top_of_the_other_spin_eV": 1.93}, "ground_state": {"method": "r²SCAN", "program": "dft", "energy_above_hull_meV_per_atom": 0, "magnetic_order": "ferromagnetic", "kind_of_order_is_decided_in_this_method": false}, "notes_on_the_results": {"notes": ["Spin–orbit coupling, which is left out, takes much of r²SCAN's gap, so the real masses may be far from these, and even several times lighter.", "Two bands of one spin meet at the valence top, to within 5 meV.", "The gap of these bands, 0.49 eV, is well under HSE06's, 2.78, so their edges may be other states than the real ones, or have other shapes.", "The remaining notes are on the crystal's structure and ground state.", "The magnetic order is undecided, since the lowest states are too close to rank with confidence.", "The gap depends on the order: in r²SCAN and on the same k-points, another state, with opposed spins and no net moment, has a gap that is 0.09 eV wider."], "on_the_method": {"known_error": "We have no test on magnets or on bands as narrow as its holes', whose masses depend strongly on the functional, and whose real carriers often hop as small polarons."}}, "run_times": {"this_property": ["r²SCAN single point with band energies, 5 runs (12 atoms, 6×6×6 k-mesh, spin-polarised): from 25 s (bands at 29 k-points) to 85 s (bands at 320 k-points) on 16 vCPUs, summing to 3.8 min.", "r²SCAN single point with band energies (12 atoms, 6×6×6 k-mesh, bands at 1 k-point, spin-polarised): 85 s on 4 vCPUs (Intel Xeon).", "BoltzTraP2, band interpolation and Boltzmann transport (12 atoms, 3 bands, 242 irreducible k-points): 4 s on 4 vCPUs (Intel Xeon).", "Together these used 67 vCPU-minutes."]}}